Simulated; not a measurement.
{"formula": "TlScS2", "space_group": "P6_3/mmc", "property": "large polarons", "method": {"name": "r²SCAN, by Fröhlich's model and Feynman's solution of it, from the band masses, the Born charges and the vibrations at Γ", "program": "dft", "known_error": "In our tests on six simple semiconductors and halides, the electrons' coupling lay within 20% of the value that follows from measurements in five (listed by Devreese, arXiv:cond-mat/0004497) and was half of it in CuCl (whose measured phonon we took from memory), and holes, edges of d or f bands and compounds of Pb, Bi or Po weren't tested."}, "notes": ["Spin–orbit coupling is left out. Where an edge is made of the levels of Tl, other than s levels, it can change that carrier's mass severalfold, and the other values change with the mass.", "Masses are in electron masses, at the polar phonons' energy from each band edge, and α is the Fröhlich coupling. The model leaves out short-range forces, which can trap a carrier whatever its α.", "Here k is in the reciprocal vectors of the cell that is given.", "The remaining notes are on the crystal's structure and ground state.", "With spin–orbit coupling a gap in r²SCAN is usually too narrow, so it needn't be nearer the real one than the gap without."], "caution": "Some of these results are doubtful; see the notes after them.", "structure": {"cell": {"a": 3.785, "c": 14.961}, "sites": [["Tl", "2c", "1/3", "2/3", 0.25], ["Sc", "2a", 0, 0, 0], ["S", "4f", "1/3", "2/3", 0.5945]], "relaxed_in": "r²SCAN", "starting_structure": "a calculated one from the Materials Project"}, "values": {"electron_frohlich_coupling": null, "electron_polaron_binding_meV": null, "electron_polaron_mass_m_e": null, "hole_frohlich_coupling": 1.25, "hole_polaron_binding_meV": 40, "hole_polaron_mass_m_e": 0.48, "mean_longitudinal_polar_phonon_meV": 31}, "ground_state": {"method": "r²SCAN", "program": "dft", "energy_above_hull_meV_per_atom": 0, "magnetic_order": "none"}, "notes_on_the_results": {"notes": ["ε∞ is 7.89 and ε₀ is 27.9, and 1/ε∞ − 1/ε₀, as a mean over directions, is 0.0898. The longitudinal polar modes that screen most lie between 12 and 45 meV. One mean stands for them only roughly.", "Electrons, at a point near k = (0.48, 0.04, 0): the conductivity mass is 1.5, and α uses ⟨√m⟩² = 1.7. Summed over the polar modes, α is 2.52, and with a mean phonon of 31 meV the length √(ħ/2mω) is 8.6 Å. The polaron is bound by 80.3 meV, and its mass is 2.7. With the band's anisotropy, the coupling is taken to add to the polaron's mass as α = 2.94 would in a round band. By direction and band, the masses run from about 0.74 to 3.5 or more, so one mass stands for them only roughly. None of these numbers for the electrons counts as a value, since in r²SCAN another valley at K, or a flat stretch of the band, lies within 0.05 eV of their edge, and the model leaves that out.", "Holes, at Γ: the conductivity mass is 0.35, and α uses ⟨√m⟩² = 0.43. Summed over the polar modes, α is 1.25, and with a mean phonon of 32 meV the length √(ħ/2mω) is 16.8 Å. The polaron is bound by 40.3 meV, and its mass is 0.48. With the band's anisotropy, the coupling is taken to add to the polaron's mass as α = 1.61 would in a round band. By direction and band, the masses run from about 0.16 to 0.80 or more, so one mass stands for them only roughly.", "With so narrow a calculated gap, ε∞ and a light band's mass can be far off, and the polarons' values with them.", "The remaining notes are on the crystal's structure and ground state.", "Without spin–orbit coupling, a narrow gap in r²SCAN of a compound of Sb, Te, Hg or Tl can be too wide as well as too narrow."]}, "run_times": {"this_property": ["r²SCAN DFPT Γ-point phonons, permittivity and Born charges with their ground state (8 atoms, 98 k-points, further k-points of its own for the field's response): 25 s on 16 vCPUs (AMD EPYC).", "r²SCAN single point with band energies, 5 runs (8 atoms, 72 k-points): from 7 s (bands at 1 k-point) to 11 s (bands at 99 k-points) on 4 vCPUs (AMD EPYC), summing to 42 s.", "Together these used 9.5 vCPU-minutes."]}}